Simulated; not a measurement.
{"formula": "VAgAl2", "space_group": "P4/mmm", "property": "magnetic ground state among collinear orders", "method": {"name": "r²SCAN", "program": "dft", "known_error": "On metals of V to Ni other than oxides and halides in our tests, it told rightly whether a magnet has a net moment or is an antiferromagnet in 82 of 96, made strong magnets' net moments 14% too large on average, and gave moments to 13 of 22 that have no magnetic order. Its competing phases and elements may have used any of our builds. Put on one zero, their energies agreed within 0.13 meV per atom in nine of ten, but about one magnetic run in fifty ended in another state."}, "notes": ["The moments are spins alone, and a site's is that within a sphere whose radius is about 0.4 of its atom's shortest bond.", "Plain r²SCAN's moments in the antiferromagnetic metals that we tested were about right where the measured ones are large, but 1 to 2 μB too high where those are about 2 μB or less. Plain r²SCAN also gives moments, small or large, to many metals that have no magnetic order."], "caution": "Some of these results are doubtful; see the notes after them.", "values": {"magnetic_order": "antiferromagnetic", "kind_of_order_is_decided_in_this_method": true, "net_moment_μB_per_formula_unit": 0.0, "site_moments_μB": {"V": [0.68, -0.68]}, "list_of_orders": [{"order": "the ground state's order (spins opposed in all of the V–V pairs at 2.75 Å)", "energy_meV_per_magnetic_atom": -5.8}, {"order": "spins opposed in half of the V–V pairs at 2.75 Å (0.4 μB on V)", "energy_meV_per_magnetic_atom": -2.3}, {"order": "no moments", "energy_meV_per_magnetic_atom": 0}]}, "structure": {"cell": {"a": 2.761, "c": 7.983}, "sites": [["V", "1a", 0, 0, 0], ["Ag", "1b", 0, 0, 0.5], ["Al", "2h", 0.5, 0.5, 0.2351]], "relaxed_in": "r²SCAN", "starting_structure": "a calculated one from the Alexandria database"}, "ground_state": {"method": "r²SCAN", "program": "dft", "energy_above_hull_meV_per_atom": 93}, "notes_on_the_results": {"notes": ["By their coarse meshes of k-points, the list's energies can be several meV off.", "Spins are opposed in all of the V–V pairs at 2.76 Å and in none at 3.90 Å. The spins form alternating (111) layers, 1.9 Å apart. Only some starts reach its moments, and DFT often gives such a metal moments that the real one lacks, so this one's may not be real.", "This is the lowest state found from nine collinear starts. The list's distances and energies, per V, are from rougher runs with fewer k-points, on the structure relaxed from parallel spins. With the two compared states relaxed and with the full k-points, this state lies 8.8 meV per V below the state without moments."]}}